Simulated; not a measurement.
{"formula": "LaMg2NbN4", "space_group": "Pmn2_1", "property": "large polarons", "method": {"name": "r²SCAN, by Fröhlich's model and Feynman's solution of it, from the band masses, the Born charges and the vibrations at Γ", "program": "dft", "known_error": "In our tests on six simple semiconductors and halides, the electrons' coupling lay within 20% of the value that follows from measurements in five (listed by Devreese, arXiv:cond-mat/0004497) and was half of it in CuCl (whose measured phonon we took from memory), and holes, edges of d or f bands and compounds of Pb, Bi or Po weren't tested."}, "notes": ["Masses are in electron masses, at the polar phonons' energy from each band edge, and α is the Fröhlich coupling. The model leaves out short-range forces, which can trap a carrier whatever its α.", "Here k is in the reciprocal vectors of the cell that is given.", "The remaining notes are on the crystal's structure and ground state.", "The gap in r²SCAN is typically 20 to 30% too narrow, by our tests."], "caution": "Some of these results are doubtful; see the notes after them.", "structure": {"cell": {"a": 7.4, "b": 5.938, "c": 5.465}, "sites": [["La", "2a", 0, 0.1776, 0], ["Mg", "4b", 0.2493, 0.3316, 0.4846], ["Nb", "2a", 0, 0.8056, 0.4797], ["N", "2a", 0, 0.1352, 0.5322], ["N", "2a", 0, 0.786, 0.1245], ["N", "4b", 0.2162, 0.6608, 0.6055]], "relaxed_in": "r²SCAN", "starting_structure": "a calculated one from the Alexandria database"}, "values": {"electron_frohlich_coupling": 1.29, "electron_polaron_binding_meV": 89, "electron_polaron_mass_m_e": 0.9, "hole_frohlich_coupling": 2.45, "hole_polaron_binding_meV": 170, "hole_polaron_mass_m_e": 3.8, "mean_longitudinal_polar_phonon_meV": 68}, "ground_state": {"method": "r²SCAN", "program": "dft", "energy_above_hull_meV_per_atom": 10, "magnetic_order": "none"}, "notes_on_the_results": {"notes": ["ε∞ is 5.67 and ε₀ is 13.7, and 1/ε∞ − 1/ε₀, as a mean over directions, is 0.103. The longitudinal polar modes that screen most lie between 24 and 98 meV. One mean stands for them only roughly.", "Electrons, at Γ: the conductivity mass is 0.71, and α uses ⟨√m⟩² = 0.73. Summed over the polar modes, α is 1.29, and with a mean phonon of 68 meV the length √(ħ/2mω) is 8.8 Å. The polaron is bound by 89.1 meV, and its mass is 0.90.", "Holes, at the zone-boundary point k = (0, 0.5, 0): the conductivity mass is 1.8, and α uses ⟨√m⟩² = 2.5. Summed over the polar modes, α is 2.45, and with a mean phonon of 67 meV the length √(ħ/2mω) is 4.7 Å. The polaron is bound by 170 meV, and its mass is 3.8. With the band's anisotropy, the coupling is taken to add to the polaron's mass as α = 3.38 would in a round band. By direction and band, the masses run from about 0.74 to 11 or more, so one mass stands for them only roughly. So heavy a carrier, with so short a length, may really be a small polaron, which this model doesn't describe."]}, "run_times": {"this_property": ["r²SCAN DFPT Γ-point phonons, permittivity and Born charges with their ground state (16 atoms, 36 k-points, further k-points of its own for the field's response): 41 s on 16 vCPUs (Intel Xeon).", "r²SCAN single point with band energies, 2 runs (16 atoms, 36 k-points, bands at 56 k-points): 10 to 16 s each on 16 vCPUs (Intel Xeon).", "Together these used 18 vCPU-minutes."]}}